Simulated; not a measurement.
{"formula": "Sr2Al2SiO7", "space_group": "P2_1", "property": "relaxed structure and formation energy", "method": {"name": "r²SCAN", "program": "dft", "known_error": "On oxides and halides in our tests, it missed measured formation enthalpies by 0.07 eV per atom and volumes by 1% on average. Its competing phases and elements may have used one too. Put on one zero, their energies agreed within 0.13 meV per atom in nine of ten, but about one magnetic run in fifty ended in another state."}, "notes": ["A learned potential took the relaxation's first steps, and DFT finished it. No distortion of lower symmetry was looked for, except any that an order of spins or orbitals brings, so the crystal may be unstable against one.", "The hull is built from a list of measured and predicted phases of these elements, in the same method. Most of those were relaxed by a learned potential and then loosely by DFT, which in a few left the potential's cell as it was.", "A label such as Sr1 counts that element's sites, in the structure's order.", "The formation energy is relative to fcc Sr (ferromagnetic in r²SCAN, unlike the real metal; the moments lower that metal by about 8 meV per Sr atom), fcc Al, diamond Si and O₂ molecules.", "Our list of phases has no other structure of this formula, so none was compared.", "The relaxed crystal is itself among the listed phases, one from the Materials Project.", "The gap in r²SCAN is typically 20 to 30% too narrow, by our tests."], "values": {"formation_energy_eV_per_atom": -3.33, "energy_above_hull_meV_per_atom": 0, "cohesive_energy_eV_per_atom": 6.27, "band_gap_eV": 4.96, "gap_is_direct": false, "least_direct_gap_eV": 5.14, "density_g_per_cm3": 3.79, "volume_Å3_per_atom": 13.49, "magnetic_order": "none", "dimensions_of_bonding": 3, "is_polar": true, "nearest_neighbours_Å": {"Si–O": 1.6, "Al–O": 1.71, "Sr–O": 2.46}, "neighbours": {"Sr1": "8 O at 2.53 to 2.91 Å [distorted SrO₈ square antiprism]", "Sr2": "8 O at 2.46 to 3.10 Å", "Al1 and Al2": "4 O at 1.71 to 1.79 Å [AlO₄ tetrahedron, angles 101 to 118°]", "Si": "4 O (1 at 1.60, 1 at 1.63 and 2 at 1.65 Å) [SiO₄ tetrahedron, angles 104 to 115°]", "O1": "1 Al at 1.71 Å and 3 Sr (1 at 2.46, 1 at 2.53 and 1 at 2.57 Å)", "O2": "1 Si at 1.60 Å and 3 Sr (1 at 2.54, 1 at 2.70 and 1 at 2.75 Å)", "O3": "2 Al at 1.75 and 1.78 Å (119° apart) and 2 Sr at 2.56 and 2.74 Å", "O4": "2 Al at 1.75 and 1.77 Å (120° apart) and 2 Sr at 2.57 and 2.89 Å", "O5 and O6": "1 Si at 1.65 Å, 1 Al at 1.78 to 1.79 Å (Si–O–Al 122 to 123°) and 2 Sr (1 at 2.59 and 1 at 2.91 to 3.10 Å)", "O7": "1 Si at 1.63 Å, 1 Al at 1.78 Å (Si–O–Al 135°) and 2 Sr at 2.57 and 2.58 Å"}, "shortest_distances_of_other_pairs_Å": {"Al–Si": 3.01, "Al–Al": 3.04, "Sr–Al": 3.21, "Sr–Si": 3.25, "Sr–Sr": 3.59}, "lowest_mixture_of_other_formulas": [{"formula": "Sr2Al6O11", "space_group": "Pnnm", "share_of_atoms": 0.528, "formation_energy_eV_per_atom": -3.332, "structure_is_from": "the Materials Project"}, {"formula": "SrSiO3", "space_group": "C2/c", "share_of_atoms": 0.278, "formation_energy_eV_per_atom": -3.271, "structure_is_from": "the Materials Project"}, {"formula": "Sr2SiO4", "space_group": "P2_1/c", "share_of_atoms": 0.194, "formation_energy_eV_per_atom": -3.296, "structure_is_from": "the Materials Project"}], "energy_above_that_mixture_meV_per_atom": -22}, "measured": ["Measured on Sr2Al2SiO7 (P-421m): formation enthalpy -941.83 kcal/mol (298 K).", "Measured on Sr2Al2SiO7 (tetragonal, P-421m): optical gap 5.72 eV (powder, host absorption edge, undoped, diffuse reflectance)."], "structure": {"cell": {"a": 5.268, "b": 7.836, "c": 7.846, "beta": 89.62}, "sites": [["Sr", "2a", 0.0042, 0, 0.0976], ["Sr", "2a", 0.0164, 0.6779, 0.4224], ["Al", "2a", 0.4669, 0.4763, 0.6074], ["Al", "2a", 0.499, 0.3344, 0.2466], ["Si", "2a", 0.4571, 0.1924, 0.8915], ["O", "2a", 0.2077, 0.9774, 0.388], ["O", "2a", 0.2392, 0.6932, 0.1045], ["O", "2a", 0.3141, 0.6655, 0.6788], ["O", "2a", 0.3186, 0.42, 0.4139], ["O", "2a", 0.3196, 0.2529, 0.0718], ["O", "2a", 0.3274, 0.0066, 0.8467], ["O", "2a", 0.3386, 0.3222, 0.7499]], "relaxed_in": "r²SCAN", "before_relaxation": {"source": "a calculated one from the Materials Project", "space_group": "P2_1", "cell": {"a": 5.328, "b": 7.913, "c": 7.927, "beta": 90.07}, "sites": [["Sr", "2a", 0.0098, 0, 0.0978], ["Sr", "2a", 0.0131, 0.6754, 0.4217], ["Al", "2a", 0.4662, 0.4774, 0.6078], ["Al", "2a", 0.4999, 0.3352, 0.25], ["Si", "2a", 0.46, 0.1937, 0.892], ["O", "2a", 0.2094, 0.9764, 0.3873], ["O", "2a", 0.2366, 0.6934, 0.1044], ["O", "2a", 0.3119, 0.6678, 0.6733], ["O", "2a", 0.3149, 0.418, 0.415], ["O", "2a", 0.3257, 0.2491, 0.0739], ["O", "2a", 0.3287, 0.0092, 0.8415], ["O", "2a", 0.3378, 0.328, 0.7545]]}}, "notes_on_the_results": {"notes": ["Through its 8 O, Sr1 shares a face with 1 Sr, edges with 4 Sr, 1 Al and 2 Si, and corners with 5 Al and 2 Si. Through its 8 O, Sr2 shares a face with 1 Sr, edges with 4 Sr, 2 Al and 1 Si, and corners with 6 Al and 1 Si. Through its 4 O, Al1 shares edges with 3 Sr, and corners with 3 Sr, 2 Al (Al–O–Al 119 to 120°) and 1 Si. Through its 4 O, Al2 shares corners with 8 Sr, 2 Al (Al–O–Al 119 to 120°) and 2 Si. Through its 4 O, Si shares edges with 3 Sr, and corners with 3 Sr and 3 Al.", "No moments survive from a start with parallel spins.", "The band gap is indirect, from the zone-boundary point k = (0.5, 0, 0) to Γ. The least direct gap lies at Γ. Here k is in the reciprocal axes of the conventional cell."]}, "run_times": {"relaxation_and_ground_state": ["The learned potential PET-MAD, first guess at the structure, which DFT may not use (24 atoms): 14 s on 4 vCPUs (AMD EPYC).", "r²SCAN single point (24 atoms, 24 k-points, spin-polarised): 29 s on 4 vCPUs (AMD EPYC).", "r²SCAN single point (24 atoms, 126 k-points): 16 s on 16 vCPUs (AMD EPYC).", "r²SCAN relaxation (24 atoms, 24 k-points, 5 steps): 11 s on 16 vCPUs (AMD EPYC).", "r²SCAN single point with band energies, 2 runs (24 atoms, 24 k-points): 10 s (bands at 25 k-points) and 29 s (bands at 74 k-points) on 16 vCPUs (AMD EPYC).", "r²SCAN single point with band energies (24 atoms, 24 k-points, bands at 15 k-points): 25 s on 4 vCPUs (AMD EPYC).", "Together these used 22 vCPU-minutes."]}}